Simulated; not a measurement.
{"formula": "Sr2SnSe2S2", "space_group": "P2_1/m", "property": "refractive index and optical absorption", "method": {"name": "r²SCAN+rVV10 by independent particles, moved to HSE06's gap, without excitons, local fields, phonons or spin–orbit coupling", "program": "dft", "known_error": "In our tests on 54 crystals with direct gaps over 1.2 eV, it missed the refractive index measured below the gap by 3% on average, while Abbe numbers were about a quarter too high, and absorption near the edge was often only half the measured."}, "notes": ["The onsets share the error of HSE06's gap. In our tests on 150 semiconductors to which it gave 1 to 4 eV, HSE06 missed the measured gap by 0.3 eV on average, and was up to about 1 eV too narrow in ionic ones.", "The remaining notes are on the crystal's structure and ground state.", "The gap in r²SCAN+rVV10 is typically 20 to 30% too narrow, by our tests."], "caution": "The crystal's structure or ground state is in some doubt; see the notes after the results.", "structure": {"cell": {"a": 7.109, "b": 6.882, "c": 8.317, "beta": 107.14}, "sites": [["Sr", "2e", 0.2206, 0.25, 0.0589], ["Sr", "2e", 0.2201, 0.25, 0.5516], ["Sn", "2e", 0.7567, 0.25, 0.1888], ["Se", "2e", 0.5773, 0.25, 0.4035], ["Se", "2e", 0.5699, 0.25, 0.8848], ["S", "4f", 0.005, 0.4923, 0.7508]], "relaxed_in": "r²SCAN+rVV10", "starting_structure": "a guess, made by putting other elements into a known structure and scaling its cell"}, "values": {"refractive_index_at_long_wavelengths": 2.34, "electronic_permittivity": 5.46, "refractive_index_at_589_nm": 2.49, "refractive_index_at_589_nm_by_polarisation": {"along b": 2.44, "nearly perpendicular to the bc plane": 2.45, "at 3° from c": 2.59}, "birefringence_at_long_wavelengths": 0.141, "birefringence_at_589_nm": 0.148, "abbe_number": null, "onset_of_direct_absorption_at_1_per_μm_eV": 2.44, "onset_above_band_gap_eV": 0.08, "onset_of_direct_absorption_at_10_per_μm_eV": 3.42, "direct_absorption_at_589_nm_per_μm": 0, "efficiency_of_an_ideal_solar_cell_0.5_μm_thick_by_direct_absorption_percent": 12.3}, "ground_state": {"method": "r²SCAN+rVV10", "program": "dft", "energy_above_hull_meV_per_atom": 40, "magnetic_order": "none"}, "notes_on_the_results": {"notes": ["Every transition is moved up by 0.50 eV, which makes the least direct gap 2.36 eV, as in HSE06. That is also its band gap.", "The transition across r²SCAN+rVV10's least direct gap, at Γ, is allowed: its Kane energy 2|p|²/m is 1.51 eV, as a mean over polarisations.", "Some polarisation reaches 1 per μm at 2.37 eV, and at 3.05 eV all of them do, a spread of 0.67 eV. The first polarisation lies along b and the last nearly perpendicular to the bc plane, 90° apart.", "Up to 9 eV, the mean ε₂, smoothed, has peaks of 2.9 at 3.8 eV and 9.3 at 6.5 eV.", "The mean index rises by 0.1489 from 656 to 486 nm, for an Abbe number of 10.0, which doesn't count, since the crystal absorbs at or near those wavelengths.", "Sunlight (AM1.5G) offers 8.0 mA/cm² above the band gap of 2.36 eV, of which a film 500 nm thick on a mirror, with no reflection at its front, absorbs 6.5. With only the radiative loss of a perfect absorber with that gap, a film's efficiency would be 12.3%.", "The remaining notes are on the crystal's structure and ground state.", "The crystal's relaxation moved far from the starting structure."]}, "run_times": {"this_property": ["HSE06 single point with band energies (14 atoms, 24 k-points, bands at 3 k-points): 29 s on 16 vCPUs (AMD EPYC).", "r²SCAN+rVV10 single point with independent-particle optics, 2 runs (14 atoms, 40 k-points): 45 s (1 k-point for the optics, 46 empty bands) and 13 min (90 empty bands) on 4 vCPUs (AMD EPYC).", "Together these used 62 vCPU-minutes."]}}